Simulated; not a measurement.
{"material": "amorphous Ge₂₆As₁₇Ga₅Se₅₂", "family": "infrared chalcogenide glasses", "design": {"base": "Se", "second": "As", "second_percent": 17, "third": "Ga", "third_percent": 5, "fourth": "Ge", "fourth_percent": 26}, "nominal_atomic_percent": {"As": 17.0, "Ga": 5.0, "Ge": 26.0, "Se": 52.0}, "method": "One cell of this glass, which learned potentials quenched from the melt and DFT then relaxed. One cell's values scatter about the glass's. The melts were cooled under a load, which was chosen to bring six trial glasses near their measured densities. So fast a quench leaves more disorder than a real glass has, and the composition may really crystallise or unmix. VASP then calculated the cells in r²SCAN+rVV10 at one k-point, without spin. A cell counts as relaxed if no force is over 0.15 eV/Å. A learned potential proposes how the ions follow a strain or a field, and directions in which it slides are pinned. That can leave one cell's modulus a fifth too high. The moduli are Voigt's averages, an upper bound. Neighbours are counted within 0.4 Å of the sum of their covalent radii but not across four-membered rings, and their means are over the atoms. The mean bond length averages each kind of bond's median. The formation energy is from the elements' crystals and molecules, whose runs had their own cutoff and k-meshes, with no correction. The electrons' responses are plain r²SCAN's. The spectrum is of independent electrons on a finer mesh, with the empty bands raised by HSE06's shift. Tauc's line is fitted where α is 100,000 to 400,000 per cm. The index is at 1550 nm, from that spectrum alone. The index leaves out the defects' absorption, below the Tauc gap or under 0.25 eV in r²SCAN. A nearly gapless cell's index can be a fifth from the others'.", "check_against_measurements": {"summary": "Against measurements on chalcogenide films and glasses, this method's mean error, and its root-mean-square error in a change, were: density 3% low and 4% (32 cases, and 1 with no value); Young's modulus 14% low and 20% (32 cases); index 7% high and 11% (18 cases); dielectric constant κ 4% high and 24% (8 cases, and 2 with no value); Tauc gap 22% low and 29% (27 cases). Over amorphous materials of all sorts, they were 1% high and 2% for 50 bond lengths, and 1% high and 13% for 53 coordination numbers. Between like materials the Tauc gap did no better than predicting no change. There were too few cases to judge dielectric constant κ. No formation energy or thermal conductivity was compared.", "properties": {"density": {"bar": "met", "least_change_taken_as_resolved": "10%"}, "Young's modulus": {"bar": "missed, with an error in a change of 20%, against a bar of 13% and 44% for predicting no change", "least_change_taken_as_resolved": "22%"}, "refractive index": {"bar": "missed, with an error in a change of 11%, against a bar of 3.5% and 22% for predicting no change", "least_change_taken_as_resolved": "13%"}, "mean bond length": {"bar": "missed, with an error in a change of 2.7% among films, against a bar of 2% and 22% for predicting no change", "least_change_taken_as_resolved": "4%"}, "mean coordination number": {"bar": "missed, with an error in a change of 13% (15% among films), against a bar of 10% and 69% for predicting no change", "least_change_taken_as_resolved": "17%"}}, "failed": {"Tauc gap, between like materials": "an error in a change of 29%, against a bar of 9% and 24% for predicting no change"}}, "atoms_in_the_cell": {"As": 17, "Ga": 5, "Ge": 26, "Se": 52}, "density_g_per_cm3": 4.647, "youngs_modulus_gpa": 28.72, "mean_coordination": 2.86, "mean_bond_length_angstrom": 2.429, "formation_energy_ev_per_atom": -0.172, "static_dielectric_constant": 13.62, "refractive_index": 3.05, "tauc_gap_ev": 1.007, "bulk_modulus_gpa": 20.865, "shear_modulus_gpa": 11.302, "electronic_dielectric_constant": 8.954, "hse06_gap_between_levels_at_gamma_ev": 0.722, "failures": [], "structure_from_the_learned_potential": {"cubic_cell_side_angstrom": 13.915, "positions_angstrom": {"As": [[1.415, 0.72, 6.694], [3.429, 2.145, 5.739], [11.745, 6.739, 11.478], [4.87, 12.261, 8.056], [2.352, 3.014, 13.536], [9.192, 13.62, 4.702], [6.143, 13.783, 6.584], [11.322, 1.16, 11.413], [12.527, 7.929, 13.48], [7.006, 0.072, 12.864], [12.399, 10.348, 13.033], [7.522, 7.665, 7.54], [13.097, 0.156, 12.899], [8.337, 12.742, 6.894], [5.026, 10.251, 6.543], [2.643, 3.587, 3.916], [7.601, 13.22, 10.547]], "Ga": [[2.103, 8.511, 1.699], [0.156, 3.565, 3.856], [10.958, 4.281, 2.389], [5.679, 6.557, 11.094], [13.566, 5.601, 6.501]], "Ge": [[9.088, 6.297, 8.948], [13.098, 10.768, 1.501], [0.522, 0.894, 8.987], [1.714, 11.293, 3.775], [4.64, 1.017, 12.997], [3.135, 5.487, 5.502], [12.167, 8.566, 7.936], [10.248, 7.754, 0.445], [8.397, 2.761, 5.071], [7.452, 10.682, 5.909], [6.811, 1.647, 8.164], [2.659, 2.052, 1.862], [9.598, 10.816, 2.535], [5.0, 8.999, 8.729], [12.998, 1.948, 0.666], [3.175, 8.544, 11.843], [11.887, 3.818, 9.463], [2.916, 12.652, 6.642], [13.67, 11.798, 7.419], [6.609, 3.412, 11.443], [7.809, 5.516, 2.243], [0.056, 6.866, 10.435], [1.485, 0.955, 12.398], [3.259, 11.551, 0.583], [4.938, 6.248, 2.665], [9.927, 10.782, 12.891]], "Se": [[5.251, 2.292, 9.846], [1.8, 9.668, 13.391], [1.997, 6.417, 11.689], [2.855, 6.221, 1.569], [6.807, 7.635, 2.153], [10.1, 8.47, 2.687], [3.427, 13.085, 4.391], [7.436, 11.183, 3.544], [7.971, 2.233, 12.997], [1.643, 2.316, 10.425], [0.35, 8.741, 9.035], [3.278, 10.063, 10.024], [9.734, 11.997, 10.846], [6.95, 3.616, 6.759], [12.905, 5.432, 2.947], [10.323, 1.624, 5.758], [0.366, 1.376, 2.682], [5.342, 8.354, 12.646], [0.17, 3.946, 13.874], [12.049, 1.41, 8.964], [11.778, 7.139, 6.145], [7.313, 9.2, 9.405], [10.821, 2.052, 1.59], [3.108, 13.164, 12.085], [10.591, 8.146, 9.83], [0.332, 12.548, 9.642], [9.569, 5.386, 0.528], [4.636, 6.655, 8.937], [8.726, 1.197, 9.548], [7.966, 5.566, 10.954], [13.38, 13.54, 5.818], [7.488, 1.118, 3.653], [13.274, 3.291, 6.069], [9.005, 8.866, 6.099], [10.113, 4.365, 8.012], [4.348, 0.434, 1.566], [0.076, 4.963, 8.922], [11.331, 3.559, 11.736], [5.071, 4.763, 12.544], [1.673, 10.594, 6.708], [5.083, 6.664, 5.013], [13.814, 8.789, 2.608], [5.94, 4.08, 2.256], [8.844, 12.033, 0.641], [11.558, 10.762, 7.276], [1.007, 12.383, 1.393], [3.638, 9.927, 2.81], [9.252, 4.906, 4.148], [1.384, 6.972, 5.613], [3.213, 3.953, 7.304], [8.719, 8.691, 12.837], [11.673, 11.907, 3.089]]}}, "structure_relaxed_by_dft": {"cubic_cell_side_angstrom": 13.963, "positions_angstrom": {"As": [[1.288, 0.939, 6.753], [3.42, 2.321, 5.689], [12.036, 6.645, 11.478], [4.881, 12.414, 8.038], [2.216, 2.761, 0.006], [9.29, 13.752, 4.677], [6.2, 13.829, 6.483], [11.238, 1.1, 11.584], [12.656, 7.958, 13.555], [6.952, 13.756, 12.695], [12.457, 10.39, 13.052], [7.606, 7.572, 7.645], [13.035, 0.1, 13.092], [8.392, 12.798, 6.864], [5.056, 10.375, 6.571], [2.732, 3.661, 3.771], [7.692, 13.092, 10.374]], "Ga": [[2.2, 8.609, 1.657], [0.171, 3.568, 3.822], [10.981, 4.288, 2.422], [5.57, 6.458, 11.037], [13.725, 5.727, 6.594]], "Ge": [[9.205, 6.188, 9.021], [13.223, 10.872, 1.461], [0.464, 0.975, 9.115], [1.841, 11.299, 3.764], [4.614, 0.871, 12.804], [2.98, 5.56, 5.368], [12.217, 8.62, 8.043], [10.353, 7.791, 0.428], [8.473, 2.878, 5.105], [7.509, 10.701, 5.924], [6.868, 1.637, 8.084], [2.587, 1.554, 2.192], [9.679, 10.881, 2.449], [5.067, 9.077, 8.735], [12.803, 1.9, 0.811], [3.219, 8.612, 11.88], [12.123, 4.002, 10.082], [2.838, 12.88, 6.659], [13.671, 11.919, 7.523], [6.527, 3.284, 11.378], [7.852, 5.63, 2.217], [0.256, 6.891, 10.289], [1.372, 0.918, 12.573], [3.388, 11.713, 0.441], [4.954, 6.35, 2.669], [9.968, 10.825, 12.886]], "Se": [[5.222, 2.252, 9.659], [1.843, 9.759, 13.405], [2.04, 6.521, 11.78], [2.906, 6.3, 1.508], [6.861, 7.751, 2.208], [10.202, 8.533, 2.666], [3.509, 13.105, 4.398], [7.546, 11.234, 3.55], [7.757, 1.99, 12.997], [1.661, 2.286, 10.619], [0.342, 8.936, 9.117], [3.402, 10.169, 10.077], [9.828, 11.897, 10.761], [7.017, 3.661, 6.793], [12.928, 5.451, 2.912], [10.379, 1.702, 5.795], [13.883, 1.325, 2.866], [5.367, 8.235, 12.655], [0.066, 3.776, 13.898], [12.092, 1.522, 9.182], [11.805, 7.158, 6.299], [7.358, 9.147, 9.477], [10.575, 2.091, 1.666], [2.882, 13.073, 12.105], [10.704, 8.023, 9.991], [0.4, 12.631, 9.706], [9.624, 5.454, 0.53], [4.584, 6.748, 8.842], [8.727, 1.155, 9.53], [7.873, 5.497, 10.972], [13.342, 13.66, 5.94], [7.54, 1.208, 3.707], [13.355, 3.43, 6.059], [9.025, 8.841, 6.155], [10.349, 4.311, 8.3], [4.569, 0.301, 1.279], [0.562, 5.109, 8.798], [10.904, 3.312, 12.199], [4.842, 4.573, 12.342], [1.652, 10.768, 6.767], [5.032, 6.699, 5.01], [13.923, 8.887, 2.562], [5.995, 4.197, 2.155], [8.799, 12.091, 0.553], [11.58, 10.808, 7.356], [1.123, 12.485, 1.395], [3.754, 9.971, 2.806], [9.264, 5.018, 4.147], [1.338, 7.177, 5.526], [3.256, 4.057, 7.251], [8.796, 8.73, 12.896], [11.746, 12.014, 3.015]]}}, "run_times": ["melt and quench on a learned NEP in LAMMPS, and an anneal on PET-MAD-S 1.6, 6 runs (100 atoms): 889 to 1,438 s each on 4 vCPUs (AMD EPYC).", "r²SCAN+rVV10 relaxation in VASP, 6 runs (100 atoms): 812 to 1,642 s each on 16 vCPUs (AMD EPYC).", "r²SCAN response to a field in VASP, 4 runs (100 atoms): 1,868 to 2,967 s each on 16 vCPUs (AMD EPYC).", "r²SCAN+rVV10 force constants in VASP, 4 runs (100 atoms): 605 to 856 s each on 16 vCPUs (AMD EPYC, Intel Xeon).", "r²SCAN+rVV10 elastic constants in VASP, 6 runs (100 atoms): 756 to 1,399 s each on 16 vCPUs (AMD EPYC, Intel Xeon).", "HSE06 levels in VASP, 4 runs (100 atoms): 131 to 271 s each on 16 vCPUs (AMD EPYC, Intel Xeon).", "r²SCAN optical spectrum in VASP, 4 runs (100 atoms): 372 to 784 s each on 16 vCPUs (AMD EPYC, Intel Xeon)."]}